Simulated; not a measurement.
{"formula": "Cs3Fe2F9", "space_group": "P6_3/mmc", "property": "infrared spectrum", "method": {"name": "r²SCAN+U (U = 2.5 eV on Fe), from the harmonic vibrations at Γ and the Born charges, with those charges from Berry phases, and with the electronic permittivity in HSE06", "program": "dft", "known_error": "In our tests of r²SCAN on 200 measured infrared and Raman lines of 41 crystals, half of the frequencies were within 1.6% and nine in ten within 7%, soft ones worst, but no intensity was compared with a measurement; none of those tests was on a magnet."}, "notes": ["In our tests HSE06's electronic permittivity was 5% below the measured one in MnO, and 7 to 25% below PBEsol+U's in four oxides.", "By symmetry, the optical modes are 5A1g + 6E1g + 8E2g, seen in Raman spectra alone; 5A2u + 7E1u, seen in infrared spectra alone; and A1u + 2A2g + 6B1g + 2B1u + B2g + 5B2u + 6E2u, seen in neither.", "Only a few kinds of bond are examined in naming a mode's motion, so it may also stretch others.", "The lines are at their harmonic, transverse frequencies. Stability away from Γ wasn't calculated. Intensities are areas, averaged over directions and for a mole of the formula as it's written. A relative one has the largest as 100, and is null where symmetry forbids the line. Brackets give the direction of the field that is absorbed. Only the main shares of the kinetic energy are given.", "The remaining notes are on the crystal's structure and ground state.", "In our tests on five chlorides and bromides, the gap in r²SCAN with a U was up to 1.5 eV too narrow. We have tested no fluoride, whose gap may be several eV too narrow.", "r²SCAN+U can choose the wrong magnetic order, or give one to a crystal that really has none."], "caution": "The crystal's structure or ground state is in some doubt; see the notes after the results.", "structure": {"cell": {"a": 6.341, "c": 14.754}, "sites": [["Cs", "2c", "1/3", "2/3", 0.25], ["Cs", "4f", "1/3", "2/3", 0.5688], ["Fe", "4e", 0, 0, 0.1513], ["F", "6h", 0.867, 0.734, 0.25], ["F", "12k", 0.151, 0.302, 0.093]], "relaxed_in": "r²SCAN+U (U = 2.5 eV on Fe)", "starting_structure": "a measured one from the Crystallography Open Database"}, "values": {"infrared_active_lines": 12, "strongest_line_cm-1": 527, "its_intensity_km_per_mol": 1327, "total_intensity_km_per_mol": 2966, "highest_polar_longitudinal_frequency_cm-1": 583, "lines": [{"frequency_cm-1": 36, "symmetry": "E2g", "relative_intensity": null, "raman_active": true, "kinetic_energy": "Cs 56%, F 27%, Fe 17%"}, {"frequency_cm-1": 38, "symmetry": "E2u", "relative_intensity": null, "raman_active": false, "kinetic_energy": "Cs 77%, F 16%"}, {"frequency_cm-1": 46, "symmetry": "B1g", "relative_intensity": null, "raman_active": false, "kinetic_energy": "Cs 74%"}, {"frequency_cm-1": 54, "symmetry": "A1g", "relative_intensity": null, "raman_active": true, "kinetic_energy": "Cs 100%"}, {"frequency_cm-1": 58, "symmetry": "B1g", "relative_intensity": null, "raman_active": false, "kinetic_energy": "Cs 80%"}, {"frequency_cm-1": 60, "symmetry": "B2u", "relative_intensity": null, "raman_active": false, "kinetic_energy": "Cs 97%"}, {"frequency_cm-1": 61, "symmetry": "E1g", "relative_intensity": null, "raman_active": true, "kinetic_energy": "Cs 85%"}, {"frequency_cm-1": 62, "symmetry": "A2u (∥ c)", "relative_intensity": 4, "raman_active": false, "kinetic_energy": "Cs 70%, F 19%"}, {"frequency_cm-1": 66, "symmetry": "E1u (⊥ c)", "relative_intensity": 2, "raman_active": false, "kinetic_energy": "Cs 94%"}, {"frequency_cm-1": 71, "symmetry": "E2g", "relative_intensity": null, "raman_active": true, "kinetic_energy": "Cs 97%"}, {"frequency_cm-1": 82, "symmetry": "A2u (∥ c)", "relative_intensity": 1, "raman_active": false, "kinetic_energy": "Cs 70%, Fe 18%"}, {"frequency_cm-1": 82, "symmetry": "A2g", "relative_intensity": null, "raman_active": false, "kinetic_energy": "F 100%", "motion": "turns Fe₂F₉ groups"}, {"frequency_cm-1": 90, "symmetry": "B1g", "relative_intensity": null, "raman_active": false, "kinetic_energy": "Cs 45%, Fe 34%, F 21%"}, {"frequency_cm-1": 91, "symmetry": "B1u", "relative_intensity": null, "raman_active": false, "kinetic_energy": "F 100%", "motion": "turns Fe₂F₉ groups"}, {"frequency_cm-1": 91, "symmetry": "E2u", "relative_intensity": null, "raman_active": false, "kinetic_energy": "F 64%, Cs 22%", "motion": "turns Fe₂F₉ groups"}, {"frequency_cm-1": 93, "symmetry": "E2g", "relative_intensity": null, "raman_active": true, "kinetic_energy": "Cs 45%, F 35%, Fe 19%"}, {"frequency_cm-1": 93, "symmetry": "E1g", "relative_intensity": null, "raman_active": true, "kinetic_energy": "F 63%, Fe 22%", "motion": "turns Fe₂F₉ groups"}, {"frequency_cm-1": 95, "symmetry": "E1u (⊥ c)", "relative_intensity": 17, "raman_active": false, "kinetic_energy": "Cs 47%, F 35%, Fe 18%"}, {"frequency_cm-1": 108, "symmetry": "B2g", "relative_intensity": null, "raman_active": false, "kinetic_energy": "F 100%", "motion": "bends Fe₂F₉ groups"}, {"frequency_cm-1": 117, "symmetry": "A1u", "relative_intensity": null, "raman_active": false, "kinetic_energy": "F 100%", "motion": "bends Fe₂F₉ groups"}, {"frequency_cm-1": 141, "symmetry": "E2g", "relative_intensity": null, "raman_active": true, "kinetic_energy": "F 99%", "motion": "bends Fe₂F₉ groups"}, {"frequency_cm-1": 148, "symmetry": "E1u (⊥ c)", "relative_intensity": 3, "raman_active": false, "kinetic_energy": "F 98%", "motion": "bends Fe₂F₉ groups"}, {"frequency_cm-1": 161, "symmetry": "E2u", "relative_intensity": null, "raman_active": false, "kinetic_energy": "F 53%, Fe 46%", "motion": "bends Fe₂F₉ groups"}, {"frequency_cm-1": 161, "symmetry": "E1g", "relative_intensity": null, "raman_active": true, "kinetic_energy": "F 64%, Fe 36%", "motion": "bends Fe₂F₉ groups"}, {"frequency_cm-1": 165, "symmetry": "A2g", "relative_intensity": null, "raman_active": false, "kinetic_energy": "F 100%", "motion": "bends Fe₂F₉ groups"}, {"frequency_cm-1": 167, "symmetry": "B1u", "relative_intensity": null, "raman_active": false, "kinetic_energy": "F 100%", "motion": "bends Fe₂F₉ groups"}, {"frequency_cm-1": 182, "symmetry": "E1g", "relative_intensity": null, "raman_active": true, "kinetic_energy": "F 93%", "motion": "bends Fe₂F₉ groups"}, {"frequency_cm-1": 191, "symmetry": "E2g", "relative_intensity": null, "raman_active": true, "kinetic_energy": "F 95%", "motion": "bends Fe₂F₉ groups"}, {"frequency_cm-1": 199, "symmetry": "E2u", "relative_intensity": null, "raman_active": false, "kinetic_energy": "F 98%", "motion": "bends Fe₂F₉ groups"}, {"frequency_cm-1": 200, "symmetry": "E1u (⊥ c)", "relative_intensity": 2, "raman_active": false, "kinetic_energy": "F 95%", "motion": "bends Fe₂F₉ groups"}, {"frequency_cm-1": 202, "symmetry": "B2u", "relative_intensity": null, "raman_active": false, "kinetic_energy": "F 75%, Fe 23%", "motion": "bends Fe₂F₉ groups"}, {"frequency_cm-1": 205, "symmetry": "A1g", "relative_intensity": null, "raman_active": true, "kinetic_energy": "F 73%, Fe 27%", "motion": "bends Fe₂F₉ groups"}, {"frequency_cm-1": 210, "symmetry": "A2u (∥ c)", "relative_intensity": 18, "raman_active": false, "kinetic_energy": "F 77%, Fe 22%", "motion": "bends Fe₂F₉ groups"}, {"frequency_cm-1": 257, "symmetry": "B1g", "relative_intensity": null, "raman_active": false, "kinetic_energy": "F 93%", "motion": "bends Fe₂F₉ groups"}, {"frequency_cm-1": 280, "symmetry": "B2u", "relative_intensity": null, "raman_active": false, "kinetic_energy": "F 52%, Fe 48%", "motion": "bends Fe₂F₉ groups"}, {"frequency_cm-1": 282, "symmetry": "E1u (⊥ c)", "relative_intensity": 17, "raman_active": false, "kinetic_energy": "F 81%, Fe 19%", "motion": "bends Fe₂F₉ groups"}, {"frequency_cm-1": 282, "symmetry": "E2g", "relative_intensity": null, "raman_active": true, "kinetic_energy": "F 81%, Fe 19%", "motion": "bends Fe₂F₉ groups"}, {"frequency_cm-1": 283, "symmetry": "E2u", "relative_intensity": null, "raman_active": false, "kinetic_energy": "F 98%", "motion": "stretches Fe–F antisymmetrically"}, {"frequency_cm-1": 283, "symmetry": "E1g", "relative_intensity": null, "raman_active": true, "kinetic_energy": "F 98%", "motion": "stretches Fe–F antisymmetrically"}, {"frequency_cm-1": 293, "symmetry": "A1g", "relative_intensity": null, "raman_active": true, "kinetic_energy": "F 59%, Fe 41%", "motion": "bends Fe₂F₉ groups"}, {"frequency_cm-1": 331, "symmetry": "E2g", "relative_intensity": null, "raman_active": true, "kinetic_energy": "F 97%", "motion": "stretches Fe–F"}, {"frequency_cm-1": 331, "symmetry": "E1u (⊥ c)", "relative_intensity": 4, "raman_active": false, "kinetic_energy": "F 97%", "motion": "stretches Fe–F"}, {"frequency_cm-1": 375, "symmetry": "A2u (∥ c)", "relative_intensity": 41, "raman_active": false, "kinetic_energy": "F 72%, Fe 28%", "motion": "stretches Fe–F"}, {"frequency_cm-1": 436, "symmetry": "B1g", "relative_intensity": null, "raman_active": false, "kinetic_energy": "F 74%, Fe 26%", "motion": "stretches Fe–F"}, {"frequency_cm-1": 444, "symmetry": "B2u", "relative_intensity": null, "raman_active": false, "kinetic_energy": "F 90%", "motion": "stretches Fe–F symmetrically"}, {"frequency_cm-1": 445, "symmetry": "A1g", "relative_intensity": null, "raman_active": true, "kinetic_energy": "F 88%", "motion": "stretches Fe–F symmetrically"}, {"frequency_cm-1": 511, "symmetry": "E1g", "relative_intensity": null, "raman_active": true, "kinetic_energy": "F 71%, Fe 29%", "motion": "stretches Fe–F antisymmetrically"}, {"frequency_cm-1": 516, "symmetry": "E2u", "relative_intensity": null, "raman_active": false, "kinetic_energy": "F 71%, Fe 29%", "motion": "stretches Fe–F antisymmetrically"}, {"frequency_cm-1": 521, "symmetry": "E2g", "relative_intensity": null, "raman_active": true, "kinetic_energy": "F 65%, Fe 35%", "motion": "stretches Fe–F antisymmetrically"}, {"frequency_cm-1": 527, "symmetry": "E1u (⊥ c)", "relative_intensity": 100, "raman_active": false, "kinetic_energy": "F 64%, Fe 35%", "motion": "stretches Fe–F antisymmetrically"}, {"frequency_cm-1": 534, "symmetry": "A2u (∥ c)", "relative_intensity": 14, "raman_active": false, "kinetic_energy": "F 94%", "motion": "stretches Fe–F symmetrically"}, {"frequency_cm-1": 552, "symmetry": "B1g", "relative_intensity": null, "raman_active": false, "kinetic_energy": "F 86%", "motion": "stretches Fe–F symmetrically"}, {"frequency_cm-1": 569, "symmetry": "A1g", "relative_intensity": null, "raman_active": true, "kinetic_energy": "F 81%, Fe 19%", "motion": "stretches Fe–F symmetrically"}, {"frequency_cm-1": 574, "symmetry": "B2u", "relative_intensity": null, "raman_active": false, "kinetic_energy": "F 80%, Fe 19%", "motion": "stretches Fe–F symmetrically"}]}, "ground_state": {"method": "r²SCAN+U", "program": "dft", "energy_above_hull_meV_per_atom": 0, "magnetic_order": "antiferromagnetic", "kind_of_order_is_decided_in_this_method": false}, "notes_on_the_results": {"notes": ["The Born charges, as means over directions and each element's atoms, are 1.37 for Cs, 2.98 for Fe and −1.12 for F. A line's dipole needn't follow from the mean Born charges, since their principal values run from −1.68 to −0.83 for F.", "The remaining notes are on the crystal's structure and ground state.", "The magnetic order is undecided, since the lowest states are too close to rank with confidence."]}, "run_times": {"this_property": ["r²SCAN+U finite-difference Γ-point phonons with their ground state (28 atoms, 32 k-points, spin-polarised): 5.8 min on 16 vCPUs (AMD EPYC).", "r²SCAN+U single point with Berry-phase polarisation, 2 runs (28 atoms, 32 k-points, spin-polarised): 26 to 28 s each on 4 vCPUs (Intel Xeon).", "r²SCAN+U single point with Berry-phase polarisation, 12 runs (28 atoms, 32 k-points, spin-polarised): 15 to 28 s each on 16 vCPUs, summing to 4.6 min.", "HSE06 single point (28 atoms, 9 k-points, spin-polarised): 38 s on 16 vCPUs (Intel Xeon).", "HSE06 DFPT permittivity and Born charges with their ground state (28 atoms, 9 k-points, further k-points of its own for the field's response, spin-polarised): 3.5 min on 32 vCPUs (AMD EPYC).", "Together these used 4.9 vCPU-hours."]}}